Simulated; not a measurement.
{"formula": "(C6H10O4N2)Cl2", "space_group": "P-1", "property": "refractive index and optical absorption", "method": {"name": "r²SCAN+rVV10 by independent particles, moved to HSE06's gap, without excitons, local fields, phonons or spin–orbit coupling", "program": "dft", "known_error": "In our tests on three crystals of molecules or rare-gas atoms the refractive index was 6 to 9% too high, partly because their relaxed cells are denser than the measured ones."}, "notes": ["Local fields, which are strong in a molecule or a molecular ion, would lower the index most along its bonds, and can halve the birefringence, though they hardly changed a carbonate's.", "The onsets rest on HSE06's gap, which is too narrow in such crystals, and leave out excitons, which lower a real edge and so take back much of that error, or reverse it. In our two tests, that gap lay 0.3 and 0.4 eV above the measured edge of absorption.", "Coordinates of k are in the reciprocal axes of the conventional cell.", "The remaining notes are on the crystal's structure and ground state.", "In a crystal of molecules, the gap in r²SCAN+rVV10 was typically 35 to 45% narrower than by G₀W₀ in our tests."], "values": {"refractive_index_at_long_wavelengths": 1.77, "electronic_permittivity": 3.15, "refractive_index_at_589_nm": 1.82, "refractive_index_at_589_nm_by_polarisation": {"at 47° from c": 1.58, "at 44° from b": 1.87, "at 45° from a": 1.98}, "birefringence_at_long_wavelengths": 0.349, "birefringence_at_589_nm": 0.398, "abbe_number": 24, "onset_of_direct_absorption_at_1_per_μm_eV": 4.38, "onset_above_band_gap_eV": 0.07, "onset_of_direct_absorption_at_10_per_μm_eV": 4.38, "direct_absorption_at_589_nm_per_μm": 0, "efficiency_of_an_ideal_solar_cell_0.5_μm_thick_by_direct_absorption_percent": 0.0}, "structure": {"cell": {"a": 4.535, "b": 6.474, "c": 8.308, "alpha": 97.35, "beta": 105.01, "gamma": 103.97}, "sites": [["C", "2i", 0.0715, 0.1725, 0.1272], ["C", "2i", 0.1745, 0.8456, 0.0192], ["C", "2i", 0.2501, 0.0258, 0.1504], ["H", "2i", -0.0156, 0.4426, 0.2452], ["H", "2i", 0.1459, 0.3027, 0.3804], ["H", "2i", 0.3716, 0.4616, 0.2893], ["H", "2i", 0.4266, 0.0459, 0.6758], ["H", "2i", 0.5108, 0.7186, 0.1207], ["O", "2i", 0.3199, 0.6855, 0.0222], ["O", "2i", 0.4918, 0.077, 0.2977], ["N", "2i", 0.1465, 0.3539, 0.2669], ["Cl", "2i", 0.186, 0.2878, 0.6436]], "relaxed_in": "r²SCAN+rVV10", "starting_structure": "a measured one from the Crystallography Open Database"}, "ground_state": {"method": "r²SCAN+rVV10", "program": "dft", "energy_above_hull_meV_per_atom": 166, "magnetic_order": "none"}, "notes_on_the_results": {"notes": ["Every transition is moved up by 0.79 eV, which makes the least direct gap 4.38 eV, as in HSE06. The band gap in HSE06 is 4.31 eV, and without phonons nothing is absorbed between the two.", "The transition across r²SCAN+rVV10's least direct gap, at the zone-boundary point k = (−0.5, 0.5, 0.5), is allowed: its Kane energy 2|p|²/m is 1.58 eV, as a mean over polarisations.", "Some polarisation reaches 1 per μm at 4.38 eV, and at 5.51 eV all of them do, a spread of 1.13 eV. The first polarisation lies at 31° from a and the last at 10° from a, 36° apart. In between, the strongest absorption falls back to 1.8 per μm, at 5.11 eV.", "Up to 11 eV, the mean ε₂, smoothed by 0.1 eV, has peaks of 2.6 at 4.5 eV, 4.5 at 5.5 eV, 2.4 at 6.4 eV and 3.6 at 10.5 eV.", "The remaining notes are on the crystal's structure and ground state.", "Its volume ends 5% smaller than in the measured structure from which it began. The calculation leaves out thermal and zero-point expansion."]}, "run_times": {"this_property": ["HSE06 single point with band energies (24 atoms, 24 k-points, bands at 5 k-points): 17 s on 16 vCPUs (AMD EPYC).", "r²SCAN+rVV10 single point with independent-particle optics (24 atoms, 72 k-points, 98 bands, k·p interpolation between the k-points): 20 s on 16 vCPUs (AMD EPYC).", "r²SCAN+rVV10 single point with independent-particle optics (24 atoms, 72 k-points, 1 k-point for the optics, 36 empty bands): 14 s on 16 vCPUs (AMD EPYC).", "Together these used 14 vCPU-minutes."]}}